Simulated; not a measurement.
{"material": "amorphous Ga₀.₆Hf₀.₄O₁.₇ on AlGaAs₂", "family": "amorphous insulators on silicon, germanium and other cubic channels", "design": {"channel": "AlGaAs2", "host": "Ga", "guest": "Hf", "share": 0.4, "nitrogen": 0}, "what": "one periodic stack of amorphous Ga₀.₆Hf₀.₄O₁.₇ and AlGaAs₂(001), with two interfaces", "formula": "Al24Ga56Hf21As40O102", "method": "A stack is periodic, with two abrupt interfaces on AlGaAs₂(001), and has no native oxide, interlayer, hydrogen or fixed charge. Both of the channel's faces end in Al and Ga. The insulator has just enough extra anions to take the electrons of the faces' cut bonds. The channel is an unstrained, ordered cell of eight atoms, and not a random alloy. The insulator was melted and quenched between the faces by the learned potential PET-MAD, with every mass set to 25 u, under restraints that keep the channel whole, its back bonds free of anions, the anions apart and the film unpolarised. Then r²SCAN relaxed it for up to about eight steps at one k-point, with the channel's inner planes held, and lined up the two sides by the potentials at their atoms. The insulator's edges are medians over 6 cells of the glass alone, which PET-MAD quenched and r²SCAN relaxed. They are from PBE0 with 1/ε∞ of exact exchange, in one snapshot of PET-MAD's zero-point and 300 K vibrations. The channel's edges are HSE06's at r²SCAN's lattice, with the valence edge raised as spin–orbit coupling raises r²SCAN's. The code is our DFT code, but for the channel's lattice and spin–orbit shift and the glass's ε∞, which are VASP's.", "check_against_measurements": {"summary": "This method failed its check, against internal photoemission from one group on 12 channels and photoemission from seven groups on silicon. Between channels, a change in the insulator's conduction edge over the channel's valence edge was 0.68 eV off (root mean square), where 0.5 was allowed and predicting no change gives 0.70. A change of insulator was 0.69 eV off for electrons, against 0.64, and 0.87 for holes, against 0.92. Without silica, both were about twice as far off as predicting no change. Against internal photoemission, the conduction edges of insulators other than silica lay 0.5 eV too low on silicon, on average, and 0.5 eV too high on germanium. Barriers for holes were 0.7 eV too high on average, and Al₂O₃'s and HfO₂'s on silicon 0.9 to 2.3 eV too high. Nine of the alloy channels weren't compared, SiGe among them. The channel's gap, which the barrier for electrons subtracts, is unchecked, as are the density, the permittivity and the bonds.", "properties": {}}, "caveats": ["The potential feels no long-range field, and it sets where the ions near the interface end up, and so the interface's dipole. Melting eight pairs again in r²SCAN moved their mean barriers by up to 0.7 eV, and the standard errors leave that out.", "A stack has a gap if r²SCAN gives it over 0.3 eV at its one k-point. The others are averaged in, and the mean is unsound if they are the majority.", "By our own rule, a cell is partly crystallised if its cations' strongest Bragg peak is over half a perfect crystal's. Glassy ones have 0.15 to 0.4 of it, and some lie between.", "The hybrid's gaps of these glasses can miss those of real films by about 2 eV either way. Silica's is 9.9 eV against a measured 8.9 (Afanas'ev and Stesmans, 2000)."], "this_stack": {"electron_barrier_ev": 0.321, "hole_barrier_ev": 3.273, "r2scan_gap_at_one_k_point_ev": 1.74}, "mean_of_all_stacks": {"electron_barrier_ev": 0.3, "hole_barrier_ev": 3.294, "percent_with_a_gap": 100.0}, "partly_crystallised": false, "strongest_bragg_peak_of_the_cations": 0.163, "mean_atom_of_the_channel_faces": {"bonds_to_insulator_anions": 2.0, "bonds_to_insulator_cations": 0.188, "bonds_along_the_face": 0.0, "share_with_under_four_bonds": 0.062}, "largest_force_left_ev_angstrom": 0.103, "quench_ps": 14.4, "structure_from_learned_potential": {"lattice_angstrom": [[11.347, 0.0, 0.0], [0.0, 11.347, 0.0], [0.0, 0.0, 31.311]], "sites_fractional": [["Al", 0.0013, 0.007, 0.4446], ["Ga", 0.2171, 0.2194, 0.4497], ["Al", 0.0234, 0.5411, 0.4516], ["Ga", 0.2469, 0.7386, 0.4491], ["Al", 0.5175, 0.0232, 0.4611], ["Ga", 0.7137, 0.2388, 0.4508], ["Al", 0.4882, 0.5106, 0.4612], ["Ga", 0.7832, 0.8021, 0.4517], ["As", 0.1191, 0.3801, 0.41], ["As", 0.3751, 0.1206, 0.411], ["As", 0.1275, 0.8728, 0.4053], ["As", 0.3769, 0.6204, 0.4062], ["As", 0.6083, 0.3833, 0.4097], ["As", 0.8669, 0.1364, 0.4063], ["As", 0.619, 0.8833, 0.4109], ["As", 0.873, 0.6375, 0.4088], ["Al", 0.9976, 0.254, 0.3627], ["Ga", 0.2527, 0.999, 0.3625], ["Al", 0.0007, 0.7507, 0.3612], ["Ga", 0.2505, 0.498, 0.3627], ["Al", 0.4969, 0.2502, 0.3637], ["Ga", 0.7478, 0.0028, 0.3631], ["Al", 0.5012, 0.7506, 0.3638], ["Ga", 0.746, 0.4995, 0.3648], ["As", 0.1246, 0.125, 0.3171], ["As", 0.3754, 0.375, 0.3171], ["As", 0.1246, 0.625, 0.3171], ["As", 0.3754, 0.875, 0.3171], ["As", 0.6246, 0.125, 0.3171], ["As", 0.8754, 0.375, 0.3171], ["As", 0.6246, 0.625, 0.3171], ["As", 0.8754, 0.875, 0.3171], ["Al", 0.0, 0.0, 0.2718], ["Ga", 0.25, 0.25, 0.2718], ["Al", 0.0, 0.5, 0.2718], ["Ga", 0.25, 0.75, 0.2718], ["Al", 0.5, 0.0, 0.2718], ["Ga", 0.75, 0.25, 0.2718], ["Al", 0.5, 0.5, 0.2718], ["Ga", 0.75, 0.75, 0.2718], ["As", 0.1246, 0.375, 0.2265], ["As", 0.3754, 0.125, 0.2265], ["As", 0.1246, 0.875, 0.2265], ["As", 0.3754, 0.625, 0.2265], ["As", 0.6246, 0.375, 0.2265], ["As", 0.8754, 0.125, 0.2265], ["As", 0.6246, 0.875, 0.2265], ["As", 0.8754, 0.625, 0.2265], ["Al", 0.0, 0.25, 0.1812], ["Ga", 0.25, 0.0, 0.1812], ["Al", 0.0, 0.75, 0.1812], ["Ga", 0.25, 0.5, 0.1812], ["Al", 0.5, 0.25, 0.1812], ["Ga", 0.75, 0.0, 0.1812], ["Al", 0.5, 0.75, 0.1812], ["Ga", 0.75, 0.5, 0.1812], ["As", 0.1246, 0.125, 0.1359], ["As", 0.3754, 0.375, 0.1359], ["As", 0.1246, 0.625, 0.1359], ["As", 0.3754, 0.875, 0.1359], ["As", 0.6246, 0.125, 0.1359], ["As", 0.8754, 0.375, 0.1359], ["As", 0.6246, 0.625, 0.1359], ["As", 0.8754, 0.875, 0.1359], ["Al", 0.999, 0.0013, 0.0906], ["Ga", 0.2489, 0.257, 0.089], ["Al", 0.0075, 0.4889, 0.0892], ["Ga", 0.2586, 0.7482, 0.0901], ["Al", 0.4989, 0.9954, 0.0882], ["Ga", 0.7593, 0.2463, 0.0895], ["Al", 0.5027, 0.4973, 0.0902], ["Ga", 0.7512, 0.7478, 0.0889], ["As", 0.1233, 0.3644, 0.0399], ["As", 0.3827, 0.1329, 0.0426], ["As", 0.1202, 0.8671, 0.0476], ["As", 0.3917, 0.6298, 0.0432], ["As", 0.6312, 0.371, 0.0466], ["As", 0.8882, 0.126, 0.0407], ["As", 0.6194, 0.8643, 0.0395], ["As", 0.8791, 0.6167, 0.0475], ["Al", 0.993, 0.2191, 0.975], ["Ga", 0.209, 0.0335, 0.0143], ["Al", 0.0239, 0.7126, 0.0012], ["Ga", 0.2403, 0.5236, 0.0052], ["Al", 0.551, 0.2266, 0.9973], ["Ga", 0.7433, 0.0048, 0.0026], ["Al", 0.5291, 0.7156, 0.9873], ["Ga", 0.7399, 0.5114, 0.0018], ["O", 0.3084, 0.8587, 0.6088], ["O", 0.1735, 0.4744, 0.555], ["O", 0.8222, 0.387, 0.684], ["O", 0.7899, 0.339, 0.7795], ["O", 0.5612, 0.1934, 0.8042], ["O", 0.4684, 0.9798, 0.5146], ["Hf", 0.7855, 0.2046, 0.555], ["O", 0.2013, 0.2284, 0.7024], ["O", 0.9365, 0.9488, 0.6029], ["O", 0.2409, 0.9376, 0.916], ["O", 0.6666, 0.5615, 0.7022], ["O", 0.133, 0.5024, 0.8865], ["O", 0.3332, 0.9993, 0.7842], ["O", 0.3929, 0.4375, 0.4937], ["O", 0.494, 0.3042, 0.9553], ["O", 0.9669, 0.8662, 0.8806], ["O", 0.2054, 0.7958, 0.838], ["Ga", 0.0571, 0.7082, 0.6965], ["O", 0.1963, 0.6192, 0.6943], ["Hf", 0.6883, 0.2792, 0.6671], ["O", 0.7536, 0.7953, 0.5111], ["O", 0.7088, 0.9236, 0.6503], ["O", 0.4174, 0.3169, 0.8521], ["Hf", 0.1365, 0.3333, 0.7498], ["O", 0.9463, 0.7926, 0.9666], ["O", 0.6151, 0.1589, 0.8878], ["Hf", 0.1604, 0.1845, 0.6391], ["O", 0.145, 0.3805, 0.6394], ["O", 0.6634, 0.9873, 0.7856], ["O", 0.6124, 0.6562, 0.8229], ["Ga", 0.8343, 0.5293, 0.7122], ["Ga", 0.0395, 0.3986, 0.5911], ["Ga", 0.6667, 0.7812, 0.8506], ["Ga", 0.5754, 0.0537, 0.5506], ["O", 0.5934, 0.6016, 0.482], ["O", 0.1199, 0.7945, 0.6512], ["O", 0.3919, 0.0699, 0.8626], ["O", 0.9772, 0.43, 0.7398], ["O", 0.7906, 0.1637, 0.702], ["Ga", 0.7838, 0.7943, 0.6817], ["Ga", 0.9036, 0.7088, 0.7885], ["Ga", 0.3001, 0.563, 0.7349], ["O", 0.5503, 0.4619, 0.7904], ["O", 0.4872, 0.7942, 0.772], ["Ga", 0.4101, 0.586, 0.9168], ["O", 0.5423, 0.7562, 0.5627], ["O", 0.5302, 0.1988, 0.6453], ["O", 0.9675, 0.3007, 0.8485], ["Hf", 0.0427, 0.1639, 0.8209], ["O", 0.6082, 0.4163, 0.6264], ["O", 0.8052, 0.8123, 0.8161], ["O", 0.661, 0.1324, 0.9781], ["O", 0.5749, 0.9087, 0.867], ["O", 0.8237, 0.4679, 0.8683], ["O", 0.5551, 0.5164, 0.8954], ["Ga", 0.1898, 0.3947, 0.9231], ["Hf", 0.3091, 0.7515, 0.6587], ["O", 0.1292, 0.6394, 0.475], ["O", 0.3139, 0.0808, 0.6556], ["Ga", 0.607, 0.8262, 0.6177], ["O", 0.0919, 0.2469, 0.58], ["O", 0.1161, 0.449, 0.8017], ["O", 0.2005, 0.2207, 0.8006], ["O", 0.3607, 0.3488, 0.5856], ["Hf", 0.379, 0.1707, 0.8094], ["O", 0.9912, 0.5577, 0.5943], ["O", 0.5912, 0.2155, 0.5589], ["O", 0.8844, 0.3535, 0.5709], ["Hf", 0.1025, 0.1203, 0.5351], ["Ga", 0.875, 0.2828, 0.7312], ["O", 0.2336, 0.2394, 0.5094], ["Ga", 0.1894, 0.1, 0.9187], ["O", 0.4861, 0.9861, 0.7035], ["O", 0.8921, 0.9192, 0.6991], ["O", 0.0653, 0.9409, 0.5313], ["O", 0.7468, 0.7219, 0.8991], ["O", 0.7643, 0.3181, 0.5018], ["O", 0.7763, 0.9632, 0.9438], ["O", 0.041, 0.3429, 0.9424], ["O", 0.5159, 0.968, 0.599], ["Hf", 0.0868, 0.6273, 0.5399], ["O", 0.5028, 0.7405, 0.652], ["Hf", 0.5283, 0.5586, 0.6614], ["Ga", 0.8311, 0.4502, 0.5266], ["Ga", 0.6385, 0.0659, 0.8357], ["O", 0.4481, 0.7447, 0.9372], ["O", 0.636, 0.6132, 0.9721], ["Ga", 0.7444, 0.1139, 0.9208], ["O", 0.0001, 0.2134, 0.7603], ["O", 0.7945, 0.0618, 0.8596], ["O", 0.9549, 0.7539, 0.56], ["Ga", 0.8543, 0.8281, 0.9247], ["Hf", 0.2941, 0.048, 0.7193], ["O", 0.8709, 0.2135, 0.9344], ["O", 0.342, 0.7915, 0.492], ["O", 0.0185, 0.7744, 0.7514], ["Hf", 0.4246, 0.9276, 0.9047], ["O", 0.8979, 0.9157, 0.4705], ["Hf", 0.924, 0.4495, 0.8122], ["O", 0.3915, 0.1853, 0.7444], ["O", 0.1326, 0.0054, 0.7276], ["O", 0.1755, 0.0478, 0.5899], ["O", 0.9785, 0.0001, 0.7977], ["Hf", 0.8817, 0.9213, 0.5375], ["O", 0.3117, 0.4858, 0.9492], ["O", 0.7395, 0.7129, 0.6265], ["Hf", 0.318, 0.8218, 0.7799], ["O", 0.4516, 0.6019, 0.7193], ["O", 0.9617, 0.5158, 0.5024], ["Hf", 0.1717, 0.5908, 0.8361], ["Ga", 0.2856, 0.4501, 0.6276], ["Ga", 0.4742, 0.0472, 0.6491], ["O", 0.9908, 0.62, 0.8252], ["O", 0.7333, 0.0208, 0.5521], ["Ga", 0.9984, 0.9398, 0.7427], ["Ga", 0.898, 0.3681, 0.91], ["Ga", 0.1274, 0.8936, 0.8746], ["O", 0.2685, 0.6477, 0.782], ["O", 0.1102, 0.1073, 0.9707], ["Ga", 0.8558, 0.6501, 0.5926], ["O", 0.7986, 0.4635, 0.948], ["O", 0.1994, 0.7503, 0.5564], ["Ga", 0.5836, 0.9155, 0.7441], ["Ga", 0.8786, 0.9416, 0.8381], ["O", 0.4447, 0.0525, 0.9428], ["O", 0.809, 0.5847, 0.7694], ["O", 0.7715, 0.181, 0.6194], ["O", 0.5836, 0.3185, 0.7199], ["O", 0.9022, 0.6617, 0.6851], ["Hf", 0.8582, 0.0444, 0.652], ["O", 0.7535, 0.5727, 0.5537], ["O", 0.6804, 0.7843, 0.7281], ["Ga", 0.2928, 0.3783, 0.5313], ["O", 0.3046, 0.4074, 0.7472], ["O", 0.3516, 0.5966, 0.6271], ["O", 0.1343, 0.6256, 0.9841], ["Ga", 0.6491, 0.6783, 0.5266], ["O", 0.1029, 0.1057, 0.4674], ["Ga", 0.6289, 0.3209, 0.7776], ["Ga", 0.4802, 0.4718, 0.8435], ["Ga", 0.4169, 0.3203, 0.715], ["O", 0.1047, 0.0627, 0.8696], ["Hf", 0.3865, 0.836, 0.5485], ["Hf", 0.4505, 0.2144, 0.9064], ["Hf", 0.1135, 0.881, 0.5928], ["Ga", 0.7124, 0.5578, 0.9098], ["O", 0.0096, 0.1301, 0.6572], ["O", 0.2985, 0.8407, 0.7165], ["O", 0.9236, 0.1163, 0.5309], ["O", 0.6249, 0.1227, 0.4766], ["O", 0.2618, 0.2433, 0.9147], ["O", 0.4045, 0.4138, 0.668], ["Ga", 0.5114, 0.3043, 0.5992], ["O", 0.3546, 0.5725, 0.86], ["Hf", 0.5992, 0.6403, 0.7602]]}, "structure_after_r2scan": {"lattice_angstrom": [[11.347, 0.0, 0.0], [0.0, 11.347, 0.0], [0.0, 0.0, 31.311]], "sites_fractional": [["Al", 0.0019, 0.0046, 0.4444], ["Ga", 0.2163, 0.2182, 0.45], ["Al", 0.0226, 0.5386, 0.4516], ["Ga", 0.2466, 0.7348, 0.4496], ["Al", 0.5163, 0.0207, 0.4611], ["Ga", 0.7127, 0.2347, 0.4513], ["Al", 0.4895, 0.5065, 0.4612], ["Ga", 0.7844, 0.7992, 0.4516], ["As", 0.1192, 0.3782, 0.4104], ["As", 0.3741, 0.1199, 0.4115], ["As", 0.1293, 0.8706, 0.4058], ["As", 0.377, 0.6179, 0.4067], ["As", 0.6089, 0.3799, 0.4101], ["As", 0.8661, 0.1345, 0.407], ["As", 0.6197, 0.8814, 0.4115], ["As", 0.8726, 0.6358, 0.409], ["Al", 0.9966, 0.2529, 0.3627], ["Ga", 0.2525, 0.9983, 0.3624], ["Al", 0.0007, 0.7502, 0.3614], ["Ga", 0.2499, 0.4972, 0.3625], ["Al", 0.4962, 0.249, 0.3636], ["Ga", 0.7471, 0.0015, 0.363], ["Al", 0.5005, 0.7495, 0.364], ["Ga", 0.7455, 0.4983, 0.3646], ["As", 0.1246, 0.125, 0.3171], ["As", 0.3754, 0.375, 0.3171], ["As", 0.1246, 0.625, 0.3171], ["As", 0.3754, 0.875, 0.3171], ["As", 0.6246, 0.125, 0.3171], ["As", 0.8754, 0.375, 0.3171], ["As", 0.6246, 0.625, 0.3171], ["As", 0.8754, 0.875, 0.3171], ["Al", 0.0, 0.0, 0.2718], ["Ga", 0.25, 0.25, 0.2718], ["Al", 0.0, 0.5, 0.2718], ["Ga", 0.25, 0.75, 0.2718], ["Al", 0.5, 0.0, 0.2718], ["Ga", 0.75, 0.25, 0.2718], ["Al", 0.5, 0.5, 0.2718], ["Ga", 0.75, 0.75, 0.2718], ["As", 0.1246, 0.375, 0.2265], ["As", 0.3754, 0.125, 0.2265], ["As", 0.1246, 0.875, 0.2265], ["As", 0.3754, 0.625, 0.2265], ["As", 0.6246, 0.375, 0.2265], ["As", 0.8754, 0.125, 0.2265], ["As", 0.6246, 0.875, 0.2265], ["As", 0.8754, 0.625, 0.2265], ["Al", 0.0, 0.25, 0.1812], ["Ga", 0.25, 0.0, 0.1812], ["Al", 0.0, 0.75, 0.1812], ["Ga", 0.25, 0.5, 0.1812], ["Al", 0.5, 0.25, 0.1812], ["Ga", 0.75, 0.0, 0.1812], ["Al", 0.5, 0.75, 0.1812], ["Ga", 0.75, 0.5, 0.1812], ["As", 0.1246, 0.125, 0.1359], ["As", 0.3754, 0.375, 0.1359], ["As", 0.1246, 0.625, 0.1359], ["As", 0.3754, 0.875, 0.1359], ["As", 0.6246, 0.125, 0.1359], ["As", 0.8754, 0.375, 0.1359], ["As", 0.6246, 0.625, 0.1359], ["As", 0.8754, 0.875, 0.1359], ["Al", 0.0003, 0.0005, 0.0901], ["Ga", 0.2484, 0.255, 0.0896], ["Al", 0.0074, 0.4886, 0.0898], ["Ga", 0.2543, 0.7505, 0.09], ["Al", 0.4971, 0.997, 0.0888], ["Ga", 0.759, 0.2462, 0.0903], ["Al", 0.5022, 0.4974, 0.0907], ["Ga", 0.7483, 0.7504, 0.0902], ["As", 0.12, 0.3594, 0.0399], ["As", 0.3808, 0.1335, 0.043], ["As", 0.119, 0.8686, 0.0446], ["As", 0.3849, 0.6266, 0.0448], ["As", 0.6287, 0.3687, 0.0474], ["As", 0.8879, 0.1273, 0.0414], ["As", 0.6155, 0.8657, 0.0409], ["As", 0.8801, 0.6219, 0.0499], ["Al", 0.9939, 0.2185, 0.9762], ["Ga", 0.2112, 0.0348, 0.011], ["Al", 0.0208, 0.7115, 0.0005], ["Ga", 0.2371, 0.517, 0.006], ["Al", 0.5445, 0.2253, 0.9979], ["Ga", 0.7409, 0.0064, 0.0052], ["Al", 0.5151, 0.7198, 0.9914], ["Ga", 0.7404, 0.5138, 0.0076], ["O", 0.3112, 0.8529, 0.6083], ["O", 0.174, 0.4677, 0.5562], ["O", 0.8278, 0.3815, 0.6839], ["O", 0.7998, 0.3314, 0.7793], ["O", 0.5728, 0.1935, 0.8053], ["O", 0.4675, 0.9758, 0.5149], ["Hf", 0.7879, 0.1988, 0.5545], ["O", 0.2145, 0.2137, 0.7014], ["O", 0.9398, 0.9433, 0.602], ["O", 0.2332, 0.935, 0.9147], ["O", 0.6698, 0.5587, 0.7001], ["O", 0.1281, 0.4933, 0.8816], ["O", 0.3612, 0.0004, 0.7842], ["O", 0.3946, 0.4376, 0.4954], ["O", 0.4899, 0.3068, 0.9565], ["O", 0.9599, 0.869, 0.8794], ["O", 0.2007, 0.7952, 0.8356], ["Ga", 0.0585, 0.6996, 0.6957], ["O", 0.2009, 0.6168, 0.695], ["Hf", 0.6967, 0.2729, 0.6657], ["O", 0.7559, 0.7906, 0.5113], ["O", 0.7159, 0.919, 0.6505], ["O", 0.4265, 0.3246, 0.852], ["Hf", 0.1449, 0.3355, 0.7462], ["O", 0.9341, 0.7616, 0.9619], ["O", 0.6093, 0.1564, 0.8908], ["Hf", 0.1689, 0.1736, 0.6382], ["O", 0.1489, 0.3721, 0.6414], ["O", 0.6595, 0.9742, 0.791], ["O", 0.5946, 0.6474, 0.8243], ["Ga", 0.8368, 0.5236, 0.7127], ["Ga", 0.0416, 0.3922, 0.5924], ["Ga", 0.6538, 0.7759, 0.8502], ["Ga", 0.5775, 0.0496, 0.5498], ["O", 0.5976, 0.595, 0.4817], ["O", 0.1214, 0.7889, 0.6509], ["O", 0.3893, 0.0763, 0.863], ["O", 0.9801, 0.4293, 0.7406], ["O", 0.7962, 0.1561, 0.7008], ["Ga", 0.7874, 0.7886, 0.6818], ["Ga", 0.9004, 0.6969, 0.7893], ["Ga", 0.3077, 0.562, 0.7351], ["O", 0.5545, 0.4583, 0.7892], ["O", 0.4861, 0.7897, 0.7704], ["Ga", 0.3979, 0.5878, 0.9182], ["O", 0.5458, 0.7504, 0.5624], ["O", 0.5342, 0.1932, 0.6467], ["O", 0.9998, 0.2718, 0.8321], ["Hf", 0.0659, 0.1328, 0.806], ["O", 0.6169, 0.4108, 0.6252], ["O", 0.7991, 0.7962, 0.8187], ["O", 0.6561, 0.1309, 0.9801], ["O", 0.5636, 0.9026, 0.869], ["O", 0.847, 0.4331, 0.8671], ["O", 0.5479, 0.5243, 0.8999], ["Ga", 0.1825, 0.3935, 0.9209], ["Hf", 0.3121, 0.7482, 0.6584], ["O", 0.1284, 0.6361, 0.4753], ["O", 0.3175, 0.0658, 0.6562], ["Ga", 0.6118, 0.8228, 0.6171], ["O", 0.0916, 0.2392, 0.5816], ["O", 0.1398, 0.4497, 0.7966], ["O", 0.2189, 0.2164, 0.7921], ["O", 0.3618, 0.3408, 0.5862], ["Hf", 0.3914, 0.1755, 0.8086], ["O", 0.9936, 0.5511, 0.5956], ["O", 0.5945, 0.21, 0.5607], ["O", 0.8868, 0.3481, 0.571], ["Hf", 0.1037, 0.1157, 0.5349], ["Ga", 0.881, 0.2769, 0.7301], ["O", 0.2332, 0.2369, 0.5098], ["Ga", 0.1828, 0.0997, 0.9141], ["O", 0.4911, 0.985, 0.7047], ["O", 0.9045, 0.9093, 0.6976], ["O", 0.0682, 0.9353, 0.531], ["O", 0.7321, 0.7278, 0.9012], ["O", 0.7655, 0.3128, 0.5021], ["O", 0.7817, 0.9651, 0.9475], ["O", 0.0366, 0.3473, 0.9448], ["O", 0.5213, 0.9633, 0.5991], ["Hf", 0.0875, 0.6209, 0.5402], ["O", 0.5053, 0.7387, 0.6509], ["Hf", 0.535, 0.5562, 0.6591], ["Ga", 0.8325, 0.4445, 0.5267], ["Ga", 0.6349, 0.0644, 0.8387], ["O", 0.4384, 0.7428, 0.9407], ["O", 0.6301, 0.6204, 0.9794], ["Ga", 0.7413, 0.1129, 0.9231], ["O", 0.0154, 0.2039, 0.7485], ["O", 0.7849, 0.05, 0.864], ["O", 0.9572, 0.7468, 0.5604], ["Ga", 0.8497, 0.8316, 0.9237], ["Hf", 0.3014, 0.0541, 0.7213], ["O", 0.8653, 0.217, 0.9381], ["O", 0.3456, 0.7835, 0.4922], ["O", 0.0191, 0.7617, 0.7516], ["Hf", 0.4155, 0.934, 0.905], ["O", 0.8998, 0.912, 0.4703], ["Hf", 0.9396, 0.4268, 0.814], ["O", 0.41, 0.1845, 0.743], ["O", 0.149, 0.9961, 0.7519], ["O", 0.1833, 0.0422, 0.5883], ["O", 0.951, 0.9936, 0.7927], ["Hf", 0.8836, 0.9154, 0.5369], ["O", 0.3014, 0.4839, 0.9489], ["O", 0.7412, 0.7079, 0.6263], ["Hf", 0.3156, 0.8276, 0.7783], ["O", 0.4577, 0.5981, 0.7172], ["O", 0.9622, 0.5113, 0.5025], ["Hf", 0.1757, 0.5896, 0.8332], ["Ga", 0.289, 0.4436, 0.6285], ["Ga", 0.479, 0.04, 0.6497], ["O", 0.994, 0.6077, 0.8231], ["O", 0.7351, 0.0147, 0.5521], ["Ga", 0.0066, 0.926, 0.7424], ["Ga", 0.8869, 0.3756, 0.9185], ["Ga", 0.1208, 0.89, 0.8727], ["O", 0.2819, 0.6491, 0.7817], ["O", 0.1098, 0.1079, 0.9681], ["Ga", 0.8582, 0.6429, 0.5931], ["O", 0.7881, 0.4767, 0.9503], ["O", 0.2006, 0.7435, 0.5563], ["Ga", 0.5831, 0.9123, 0.746], ["Ga", 0.8636, 0.9366, 0.836], ["O", 0.4319, 0.0577, 0.9439], ["O", 0.7968, 0.5863, 0.7674], ["O", 0.7828, 0.1745, 0.6189], ["O", 0.5978, 0.3166, 0.7196], ["O", 0.9039, 0.655, 0.6844], ["Hf", 0.8655, 0.0367, 0.6516], ["O", 0.7561, 0.5674, 0.554], ["O", 0.6828, 0.7841, 0.728], ["Ga", 0.2947, 0.3738, 0.532], ["O", 0.313, 0.4041, 0.7413], ["O", 0.3529, 0.5914, 0.6276], ["O", 0.1331, 0.623, 0.987], ["Ga", 0.6524, 0.6722, 0.5262], ["O", 0.1033, 0.1031, 0.4675], ["Ga", 0.6388, 0.3206, 0.7778], ["Ga", 0.4911, 0.4897, 0.8433], ["Ga", 0.4329, 0.3185, 0.7131], ["O", 0.1089, 0.0558, 0.8634], ["Hf", 0.3899, 0.8298, 0.5482], ["Hf", 0.4457, 0.222, 0.9065], ["Hf", 0.1171, 0.8758, 0.592], ["Ga", 0.6855, 0.5827, 0.9237], ["O", 0.0268, 0.1056, 0.659], ["O", 0.2968, 0.8451, 0.715], ["O", 0.9254, 0.1103, 0.5309], ["O", 0.6238, 0.1189, 0.478], ["O", 0.2555, 0.2438, 0.9125], ["O", 0.417, 0.4066, 0.6651], ["Ga", 0.5136, 0.3002, 0.6006], ["O", 0.3533, 0.5759, 0.8609], ["Hf", 0.6022, 0.6375, 0.7588]]}, "definitions": "The barrier for holes is the channel's valence edge less the insulator's, and that for electrons is the insulator's conduction edge less the channel's. By our own rule, the glass's valence edge passes over one filled level for every 20 anions, which in oxides usually puts it 0.2 to 0.7 eV under the highest, and with nitrogen can put it further. Its conduction edge passes over up to as many empty levels that are spread over fewer than ten atoms.", "run_times": ["r²SCAN and HSE06 on the channel's crystal in our DFT code (8 atoms): 41 s on 16 vCPUs (AMD EPYC).", "melt, quench and vibrations of the glass with PET-MAD, 6 runs (108 atoms): 5,828 to 6,264 s each on 4 vCPUs (AMD EPYC).", "r²SCAN relaxation of the glass in our DFT code, 6 runs (108 atoms): 236 to 1,474 s each on 16 vCPUs (AMD EPYC, Intel Xeon).", "levels of the glass in our DFT code, once with HSE06 and twice with dielectric-dependent PBE0, 6 runs (108 atoms): 441 to 980 s each on 16 vCPUs (AMD EPYC, Intel Xeon).", "melt and quench of the insulator on the channel with PET-MAD, 10 runs (243 atoms): 698 to 1,610 s each on 16 vCPUs (AMD EPYC, Intel Xeon).", "r²SCAN relaxation of the stack in our DFT code, 10 runs (243 atoms): 259 to 1,030 s each on 16 vCPUs (AMD EPYC, Intel Xeon)."]}